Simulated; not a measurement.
{"formula": "UO2(C2O4)·3H2O", "space_group": "P2_1/c", "property": "electric field gradients and quadrupole couplings", "method": {"name": "r²SCAN+rVV10", "program": "dft", "known_error": "In our tests on 74 crystals, 83 quadrupole couplings of various elements lay typically 10% from the measured ones, and within 25% four times in five, though small ones can be far off."}, "notes": ["The gradients are for atoms at rest. Vzz is the tensor's principal value of largest size. A coupling is the size of eQVzz/h, for the isotope's tabulated quadrupole moment Q (Stone, IAEA, INDC(NDS)-0833, 2021). A site's number counts its element's sites in the structure's order. The gradients are calculated with harder PAW data than usual, which can change the gradients at elements other than U by about a tenth.", "Spin–orbit coupling is left out, which can move the gradients at and beside U. In our tests it moved some heavy elements' by next to nothing, and Bi's in Bi₂Se₃ by over half.", "Our tests had no ²H. Where water or a CH₃, NH₃ or NH₄ group turns, a measured coupling is an average, and can be far smaller.", "The remaining notes are on the crystal's structure and ground state.", "A real form can lie above another if it is made at high pressure or temperature. DFT can also misrank two forms, as r²SCAN puts rutile above anatase, and hcp Co above bcc.", "Where empty 5f levels set the gap, that in r²SCAN+rVV10 can be far narrower than a hybrid functional's, and we haven't tested it against measurement.", "With spin–orbit coupling a gap in r²SCAN+rVV10 is usually too narrow, so it needn't be nearer the real one than the gap without."], "caution": "Some of these results are doubtful; see the notes after them.", "structure": {"cell": {"a": 5.478, "b": 17.014, "c": 9.617, "beta": 110.88}, "sites": [["U", "4e", 0.002, 0.0673, 0.2464], ["H", "4e", 0.0695, 0.747, 0.2673], ["H", "4e", 0.142, 0.2182, 0.1536], ["H", "4e", 0.2608, 0.2406, 0.4443], ["H", "4e", 0.407, 0.1833, 1.0173], ["H", "4e", 0.2387, 0.646, 0.7749], ["H", "4e", 0.427, 0.717, 0.8298], ["C", "4e", 0.4685, 0.5414, 0.9677], ["C", "4e", 0.4683, 0.0406, 0.9638], ["O", "4e", 0.0648, 0.2041, 0.2287], ["O", "4e", 0.1872, 0.5818, 0.1401], ["O", "4e", 0.1864, 0.0581, 0.1289], ["O", "4e", 0.322, 0.2698, 0.537], ["O", "4e", 0.2601, 0.5488, 0.8578], ["O", "4e", 0.2716, 0.0462, 0.8478], ["O", "4e", 0.2644, 0.7004, 0.7511], ["O", "4e", 0.3787, 0.5955, 0.4715], ["O", "4e", 0.3703, 0.0942, 0.471]], "relaxed_in": "r²SCAN+rVV10", "starting_structure": "a measured one from the Crystallography Open Database"}, "values": {"sites": {"U": {"Vzz_1e21_V_per_m2": 106, "asymmetry": 0.11, "Vzz_axis": "towards a neighbouring O"}, "H1": {"Vzz_1e21_V_per_m2": 1.4, "asymmetry": 0.17, "isotope": "2H", "quadrupole_coupling_size_MHz": 0.097, "highest_NQR_line_MHz": 0.077}, "H2": {"Vzz_1e21_V_per_m2": 3.04, "asymmetry": 0.11, "isotope": "2H", "quadrupole_coupling_size_MHz": 0.21, "highest_NQR_line_MHz": 0.164}, "H3": {"Vzz_1e21_V_per_m2": 3.83, "asymmetry": 0.12, "isotope": "2H", "quadrupole_coupling_size_MHz": 0.265, "highest_NQR_line_MHz": 0.206}, "H4": {"Vzz_1e21_V_per_m2": 3.57, "asymmetry": 0.13, "isotope": "2H", "quadrupole_coupling_size_MHz": 0.247, "highest_NQR_line_MHz": 0.193}, "H5": {"Vzz_1e21_V_per_m2": 3.51, "asymmetry": 0.11, "isotope": "2H", "quadrupole_coupling_size_MHz": 0.243, "highest_NQR_line_MHz": 0.189}, "H6": {"Vzz_1e21_V_per_m2": 3.2, "asymmetry": 0.12, "isotope": "2H", "quadrupole_coupling_size_MHz": 0.221, "highest_NQR_line_MHz": 0.173}, "C1": {"Vzz_1e21_V_per_m2": 4.58, "asymmetry": 0.11}, "C2": {"Vzz_1e21_V_per_m2": 4.68, "asymmetry": 0.13}, "O1": {"Vzz_1e21_V_per_m2": -9.58, "asymmetry": 0.89, "isotope": "17O", "quadrupole_coupling_size_MHz": 5.93, "highest_NQR_line_MHz": 1.6}, "O2": {"Vzz_1e21_V_per_m2": -0.3, "asymmetry": 0.87, "isotope": "17O", "quadrupole_coupling_size_MHz": 0.185, "highest_NQR_line_MHz": 0.05}, "O3": {"Vzz_1e21_V_per_m2": 0.48, "asymmetry": 0.51, "isotope": "17O", "quadrupole_coupling_size_MHz": 0.298, "highest_NQR_line_MHz": 0.086}, "O4": {"Vzz_1e21_V_per_m2": -14.0, "asymmetry": 0.76, "isotope": "17O", "quadrupole_coupling_size_MHz": 8.69, "highest_NQR_line_MHz": 2.39}, "O5": {"Vzz_1e21_V_per_m2": -10.1, "asymmetry": 0.82, "isotope": "17O", "quadrupole_coupling_size_MHz": 6.26, "highest_NQR_line_MHz": 1.71}, "O6": {"Vzz_1e21_V_per_m2": -10.9, "asymmetry": 0.64, "isotope": "17O", "quadrupole_coupling_size_MHz": 6.74, "highest_NQR_line_MHz": 1.89}, "O7": {"Vzz_1e21_V_per_m2": -12.1, "asymmetry": 0.84, "isotope": "17O", "quadrupole_coupling_size_MHz": 7.52, "highest_NQR_line_MHz": 2.04}, "O8": {"Vzz_1e21_V_per_m2": -10.1, "asymmetry": 0.87, "isotope": "17O", "quadrupole_coupling_size_MHz": 6.25, "highest_NQR_line_MHz": 1.69}, "O9": {"Vzz_1e21_V_per_m2": -10.8, "asymmetry": 0.66, "isotope": "17O", "quadrupole_coupling_size_MHz": 6.7, "highest_NQR_line_MHz": 1.88}}}, "ground_state": {"method": "r²SCAN+rVV10", "program": "dft", "energy_above_hull_meV_per_atom": 54, "magnetic_order": "none"}, "notes_on_the_results": {"notes": ["Among the atoms of U, Vzz lies along 2 different directions.", "Where the asymmetry is near 1, Vzz's sign and axis say little.", "The remaining notes are on the crystal's structure and ground state.", "The crystal's relaxation moved far from the starting structure.", "Another structure of this formula, one from the Materials Project in space group P2_1/c too but with its atoms arranged differently, lies 15 meV per atom below the crystal.", "The ground state's band edges weren't searched for again with spin–orbit coupling, so its gap with that may be too wide."]}, "run_times": {"this_property": ["r²SCAN+rVV10 single point with electric field gradients (72 atoms, 56 k-points, 800 eV cutoff): 2.2 min on 16 vCPUs (AMD EPYC)."]}}